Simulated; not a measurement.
{"material": "amorphous Ag₂₅Te₆₆Se₉", "nominal_atomic_percent": {"Ag": 25.0, "Se": 9.0, "Te": 66.0}, "how_its_cells_were_made": "The learned potential PET-MAD-S 1.6 cooled 6 melts of about 100 atoms (starting temperature 900 to 1000 K) at 7.2 to 7.9 K/ps, under 1 GPa and with its pressure corrected to DFT's, to 45% of their starting temperature, and then to 300 K in a few ps. VASP, in r²SCAN+rVV10 without spin, then relaxed each glass's atoms and volume at 0 K. The melts were cooled under a load, which was chosen to bring six trial glasses near their measured densities. So fast a quench leaves more disorder than a real glass has, and the composition may really crystallise or unmix.", "cell": "Number 4 of 6. One cell's values scatter about the glass's.", "atoms_in_the_cell": {"Ag": 26, "Se": 9, "Te": 68}, "structure": {"method": "A learned potential's quench, last relaxed in r²SCAN+rVV10 by our DFT code.", "cubic_cell_side_angstrom": 14.515, "positions_angstrom": {"Ag": [[10.86, 7.8, 14.08], [5.64, 3.86, 10.05], [7.65, 5.73, 14.04], [5.22, 14.32, 0.45], [2.83, 9.13, 11.19], [11.07, 14.41, 3.15], [11.98, 3.28, 8.81], [2.23, 2.45, 5.57], [14.13, 13.72, 1.38], [2.95, 5.16, 12.85], [14.21, 9.2, 10.65], [1.09, 5.41, 4.05], [7.71, 1.65, 6.37], [10.31, 3.92, 1.74], [6.55, 9.44, 12.96], [12.14, 9.18, 1.75], [11.09, 8.28, 6.34], [6.95, 11.96, 4.15], [11.4, 12.18, 1.15], [9.81, 10.06, 9.76], [1.28, 11.52, 0.89], [10.18, 0.02, 12.06], [4.67, 6.8, 7.64], [1.2, 11.08, 12.53], [13.25, 5.22, 10.65], [0.53, 12.45, 10.19]], "Se": [[13.59, 2.89, 2.8], [12.6, 1.3, 1.43], [9.8, 9.17, 3.44], [9.0, 10.46, 12.38], [5.64, 2.82, 7.63], [9.36, 6.78, 12.04], [10.12, 11.64, 6.46], [7.07, 13.6, 6.25], [6.3, 10.72, 9.13]], "Te": [[13.53, 11.34, 2.77], [13.27, 9.43, 13.36], [9.32, 9.79, 0.83], [5.23, 10.43, 2.5], [14.18, 13.38, 12.82], [4.52, 13.66, 6.05], [11.74, 6.17, 8.37], [2.83, 11.46, 3.43], [1.28, 12.91, 6.43], [2.39, 14.31, 0.8], [8.55, 2.47, 11.37], [12.13, 5.38, 0.28], [2.34, 1.2, 12.96], [0.62, 7.45, 14.27], [6.7, 9.34, 5.21], [8.62, 4.95, 6.56], [13.38, 6.79, 2.76], [9.82, 11.96, 3.97], [0.54, 0.32, 4.52], [7.32, 6.48, 8.58], [9.48, 14.22, 0.71], [4.04, 6.54, 0.91], [12.45, 0.08, 5.63], [4.49, 4.43, 5.97], [3.8, 0.77, 3.85], [11.42, 6.11, 4.67], [12.26, 1.75, 12.7], [11.72, 12.08, 12.8], [5.38, 2.32, 13.76], [12.77, 10.43, 6.82], [8.17, 3.09, 14.31], [7.18, 14.11, 2.3], [9.51, 1.98, 8.56], [11.03, 4.36, 12.31], [3.63, 12.68, 11.87], [5.48, 8.19, 10.78], [11.25, 7.76, 10.57], [4.3, 9.26, 6.45], [5.5, 5.7, 12.09], [8.56, 8.8, 7.53], [7.95, 12.82, 11.9], [8.57, 12.56, 9.13], [3.34, 7.15, 3.71], [2.13, 6.02, 8.63], [5.15, 11.61, 14.09], [1.26, 9.06, 3.42], [4.69, 12.65, 9.26], [9.3, 6.46, 2.82], [3.11, 1.36, 8.21], [2.74, 3.58, 10.02], [0.44, 0.18, 8.53], [2.24, 10.62, 8.84], [7.02, 8.01, 0.87], [0.29, 4.23, 6.45], [2.71, 9.37, 14.13], [12.33, 2.9, 5.95], [9.73, 2.4, 3.93], [7.02, 2.16, 3.57], [1.68, 3.31, 2.12], [0.97, 3.57, 13.96], [13.98, 2.45, 10.58], [1.05, 6.69, 11.32], [11.03, 14.19, 9.22], [6.85, 5.35, 4.47], [0.34, 8.67, 7.93], [12.43, 11.24, 9.58], [6.09, 1.05, 11.16], [4.71, 3.97, 1.81]]}}, "density": {"method": "The volume that VASP's r²SCAN+rVV10 gave after the learned potential's quench.", "known_error": "It was about 4% under the measured density in 32 chalcogenide glasses and films.", "g_per_cm3": 6.62}, "thermal_conductivity": {"method": "Calculated by the harmonic theory of Allen and Feldman, in r²SCAN+rVV10 without spin, by our plane-wave PAW DFT code. That relaxed the cell's atoms again at its volume, to 0.003 eV/Å, and found its force constants by perturbation theory, at 420 eV and Γ. They were interpolated to 4×4×4 wavevectors. The long-ranged forces of the Born charges are left out in this cell, where the filled and empty levels at that k-point, which may be a defect's, lie within 0.5 eV, and the levels there are smeared by 0.05 eV. A mode's diffusivity sums its couplings to the others by the heat flux, and we gave that sum's delta function a Gaussian's standard deviation of 0.26 meV, which is four spacings of the lower half of the modes. The modes have Bose–Einstein statistics, and the structure is frozen at every temperature. Anharmonicity, the long free paths of sound waves, any electrons' heat and a film's interfaces are left out.", "known_error": "It usually reads low, and it failed its check on changes. For about 35 chalcogenide glasses and films at room temperature, it gave a median of about 0.75 of the measured value, and 0.6 to 1.15 for eight in ten. Most bulk selenides read about 0.7, as did Ge₂Sb₂Te₅, the best-measured film, while one laboratory's films and two Te-rich glasses mostly read high. It followed the changes among bulk Ge–Ga–Se glasses, but among like tellurides it did worse than assuming none. Other temperatures are unchecked, and many such glasses soften or crystallise below 600 K.", "at_300_k_w_per_m_k": 0.181, "along_x_y_and_z_at_300_k_w_per_m_k": [0.184, 0.191, 0.169], "by_temperature_w_per_m_k": {"100 K": 0.17, "150 K": 0.177, "200 K": 0.179, "250 K": 0.181, "300 K": 0.181, "400 K": 0.182, "500 K": 0.182, "600 K": 0.182}}, "run_times": ["r²SCAN+rVV10 relaxation, perturbation theory and Allen–Feldman sums in our DFT code (103 atoms): 4,562 s on 16 vCPUs (AMD EPYC)."]}